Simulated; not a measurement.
{"material": "AlN with B on 25% of the cation sites, with the dopants filling adjacent basal planes in turn, stress-free", "series": ["AlN with 12 B on cation sites, in a cell of 48 formula units, stress-free: the dopants' arrangement changes", "AlN with 12 X on cation sites, in a cell of 48 formula units, with the dopants filling adjacent basal planes in turn, stress-free: the element X changes", "AlN with n B on cation sites, in a cell of 48 formula units, with the dopants filling adjacent basal planes in turn, stress-free: the number n changes"], "method": "Plane-wave PAW DFT in our DFT code, with static nuclei, in a neutral periodic cell of 48 formula units, Al36B12N48. Structures were searched with the learned potential PET-MAD, which also proposed the steps, and relaxed on r²SCAN+rVV10's forces at the k-point (¼, ¼, ¼). Values in r²SCAN, PBEsol and LDA are each relaxed again in that functional, on its own lattice, and HSE06's are single points on the r²SCAN+rVV10 structures. Energies, gaps and charges are taken on four k-points that include Γ, after a search for lower electronic states, which also tries spin in the main method, and in the others if the gap is narrow. A gap is between the last filled and the first empty level there, a defect's included. The smooth cutoff is centred at 570 eV, or 510 eV in HSE06. The cell's size and c/a are free, and it keeps its hexagonal shape. Coordinations are Hoppe's effective ones, with their weighted bond lengths. The dopants' and vacancies' sites aren't searched again in the reversed state, so it can differ in energy. Uniform reversal is a climbing elastic band on which the columns of atoms along c are held in step. The atoms are otherwise free. A barrier is its top over the starting state. That top wasn't tested for a second unstable direction, so a lower way may lie beside it. The polarisation is half the charge that a reversal moves along c, by Berry phases. Those phases, and the images' and the reversed state's energies, are at (¼, ¼, ¼). The steepest slope is the field along c at which the band's own path would run downhill throughout. Nothing is relaxed in a field, so it only estimates the intrinsic coercive field. Real films switch by nuclei and moving walls, at lower fields. The free path holds no atoms, and its barrier depends on the cell's size. It was searched with PET-MAD, on which its way between the saddles rests. The other methods have only the saddle that is highest in the main one.", "known_errors": ["The checks against measurements give mean differences, for r²SCAN+rVV10 unless another method is named. Our marks were set beforehand. A value's is in brackets, and changes between compositions or stresses have to be within 50% of their size, with 80% going the right way.", "The polarisation, against the remanent one of AlScN, AlBN, AlYN, AlGdN, GaScN and ZnMgO films: 7% off on 15 values (mark 10%); the changes are 37% off; 6 of 6 go the right way. This met our marks.", "The steepest slope of a uniform reversal's energy against its polarisation, in stress-free cells, against alloy films' coercive fields: 4.0 times as large on 9 values (mark 50%). This missed our marks. In clamped AlScN it's 6 times. Films switch by nuclei and moving walls.", "That slope's relative changes, against those of coercive fields: the changes are 39% off; 12 of 14 go the right way. This met our marks.", "Barriers have no measured values. Other dopants weren't checked, nor the effects of vacancies.", "VASP's r²SCAN+rVV10 differs by 1% on 6 barriers (of 228 meV per formula unit on average).", "In undoped crystals, on 24 barriers (of 409 meV per formula unit on average), the differences from the RPA are 3% for r²SCAN+rVV10, 4% for r²SCAN, 8% for PBEsol, 4% for LDA and 2% for HSE06.", "The free path is searched twice, the second time harder, and the lower sound one is kept. ", "Our DFT code warns that the Berry phases' mesh is coarse, but 2×2×4 k-points changed 7 polarisations by 0.2% at most.", "Another quasi-random arrangement of the dopants changed 12 uniform barriers by 4% on average, and 19 meV per formula unit at most."], "starting_state": {"r²SCAN+rVV10": {"a_A": 3.091, "c_A": 4.723, "c_over_a": 1.528, "mean_u": 0.3713, "least_and_most_buckling_of_a_column_A": [0.49, 0.73], "volume_per_cation_site_A3": 19.54, "by_element": {"B": {"coordination": 3.0, "bond_A": 1.479, "bader_charge_e": 2.28}, "Al": {"coordination": 4.0, "bond_A": 1.887, "bader_charge_e": 2.5}, "N": {"coordination": 3.1, "bond_A": 1.724, "bader_charge_e": -2.45}}}, "gap_eV": {"r²SCAN+rVV10": 3.91, "HSE06": 4.74}}, "uniform_reversal": {"by the layered hexagonal structure": {"motion": "Each buckled layer flattens, and buckles the other way.", "barrier_meV_per_formula_unit": {"r²SCAN+rVV10": 558.5, "r²SCAN": 565.5, "PBEsol": 503.7, "LDA": 509.1, "HSE06": 561.9}, "polarisation_uC_per_cm2": {"r²SCAN+rVV10": 147.9, "r²SCAN": 147.4, "PBEsol": 146.9, "LDA": 149.5}, "steepest_slope_as_a_field_there_and_back_MV_per_cm": {"r²SCAN+rVV10": [57.4, 57.3], "r²SCAN": [58.1, 58.0], "PBEsol": [52.5, 52.2], "LDA": [54.3, 54.2]}, "reversed_state's_energy_meV_per_formula_unit": {"r²SCAN+rVV10": -0.1, "r²SCAN": -0.1, "PBEsol": -0.1, "LDA": -0.1}, "r²SCAN+rVV10": {"anions'_mean_travel_against_the_cations_A": 1.216, "effective_charge_of_an_anion_over_that_travel_e": -2.97, "images": {"charge_switched_uC_per_cm2": [0.0, 6.0, 15.7, 31.0, 57.2, 97.8, 147.9, 197.7, 238.6, 264.8, 280.1, 289.7, 295.8], "energy_meV_per_formula_unit": [0.0, 20.3, 84.7, 189.6, 331.6, 484.8, 558.3, 485.6, 331.9, 189.9, 84.8, 20.9, -0.1], "largest_force_left_eV_per_A": 0.07}}, "top": {"r²SCAN+rVV10": {"a_A": 3.268, "c_A": 4.073, "c_over_a": 1.246, "mean_u": 0.5, "least_and_most_buckling_of_a_column_A": [0.0, 0.0], "volume_per_cation_site_A3": 18.84, "by_element": {"B": {"coordination": 2.7, "bond_A": 1.485, "bader_charge_e": 2.21}, "Al": {"coordination": 4.4, "bond_A": 1.919, "bader_charge_e": 2.52}, "N": {"coordination": 3.5, "bond_A": 1.78, "bader_charge_e": -2.44}}}, "gap_eV": {"r²SCAN+rVV10": 3.47, "HSE06": 4.25}}}}, "lowest_free_path_found": {"search": "PET-MAD relaxed 10 paths, towards 1 reversed state. The one that was kept, by its r²SCAN+rVV10 top, began as the route by the layered hexagonal structure, taken by single columns. It has 23 high summits in PET-MAD, of which r²SCAN+rVV10 refined 2.", "barrier_meV_per_formula_unit": {"r²SCAN+rVV10": 62.0, "r²SCAN": 57.3, "PBEsol": 63.5, "LDA": 67.8, "HSE06": 59.2}, "r²SCAN+rVV10": {"barrier_eV_per_cell": 2.98, "barrier_over_the_lowest_uniform_one": 0.11, "columns_at_the_top": {"under a fifth of the way": 16, "on their way": 1, "over four fifths of the way": 7}}, "top": {"r²SCAN+rVV10": {"a_A": 3.098, "c_A": 4.827, "c_over_a": 1.558, "mean_u": 0.4481, "least_and_most_buckling_of_a_column_A": [-0.8, 0.77], "volume_per_cation_site_A3": 20.06, "by_element": {"B": {"coordination": 2.9, "bond_A": 1.463, "bader_charge_e": 2.28}, "Al": {"coordination": 4.0, "bond_A": 1.885, "bader_charge_e": 2.5}, "N": {"coordination": 3.1, "bond_A": 1.716, "bader_charge_e": -2.45}}}, "gap_eV": {"r²SCAN+rVV10": 3.99, "HSE06": 4.84}}}, "changes": {"from": "AlN with B on 25% of the cation sites, stress-free", "the barrier to uniform reversal by the layered hexagonal structure, in meV per formula unit": {"r²SCAN+rVV10": 257.9, "r²SCAN": 266.0, "PBEsol": 216.4, "LDA": 211.9, "HSE06": 258.5, "methods_agree_on_the_sign": "yes"}, "the barrier on the lowest free path found, in meV per formula unit": {"r²SCAN+rVV10": -2.2, "r²SCAN": -2.1, "PBEsol": -1.4, "LDA": -2.0, "HSE06": -1.0, "methods_agree_on_the_sign": "too close to tell"}, "the polarisation that reverses by the layered hexagonal structure, in μC/cm²": {"r²SCAN+rVV10": 2.9, "r²SCAN": 2.6, "PBEsol": 2.8, "LDA": 3.0, "methods_agree_on_the_sign": "yes"}}, "r²SCAN+rVV10_structure_at_the_top_by_the_layered_hexagonal_structure": {"cell_A": [[9.805, 0.0, 0.0], [0.0, 11.321, 0.0], [0.0, 0.0, 8.147]], "fractional_positions": {"B": "0.0464 0.0276 0.9679; 0.2174 0.2847 0.9678; 0.9536 0.5276 0.9678; 0.1628 0.6954 0.9678; 0.3199 0.9681 0.9681; 0.4803 0.2880 0.9680; 0.2880 0.5096 0.9677; 0.5196 0.7880 0.9678; 0.7119 0.0096 0.9679; 0.8372 0.1954 0.9680; 0.6801 0.4682 0.9676; 0.7826 0.7847 0.9679", "Al": "0.0021 0.1658 0.1995; 0.1680 0.4168 0.2112; 0.9977 0.9987 0.4680; 0.1692 0.2481 0.4680; 0.0021 0.1658 0.7364; 0.1679 0.4169 0.7245; 0.9979 0.6658 0.1993; 0.1597 0.9180 0.2004; 0.0023 0.4987 0.4677; 0.1639 0.7498 0.4679; 0.9979 0.6658 0.7362; 0.1598 0.9181 0.7354; 0.3408 0.1723 0.1945; 0.5081 0.4152 0.2153; 0.3270 0.0033 0.4677; 0.5092 0.2476 0.4678; 0.3408 0.1722 0.7413; 0.5080 0.4151 0.7203; 0.3324 0.6608 0.2049; 0.4920 0.9151 0.2153; 0.3375 0.4959 0.4679; 0.4908 0.7476 0.4679; 0.3324 0.6608 0.7307; 0.4919 0.9152 0.7204; 0.6676 0.1608 0.2050; 0.8402 0.4181 0.2003; 0.6625 0.9959 0.4678; 0.8361 0.2498 0.4678; 0.6676 0.1608 0.7307; 0.8403 0.4180 0.7353; 0.6592 0.6722 0.1944; 0.8321 0.9169 0.2112; 0.6729 0.5033 0.4680; 0.8309 0.7481 0.4678; 0.6592 0.6723 0.7412; 0.8320 0.9169 0.7245", "N": "0.9965 0.0002 0.2350; 0.1667 0.2496 0.1668; 0.0027 0.1754 0.4680; 0.1712 0.4073 0.4678; 0.9965 0.0001 0.7008; 0.1667 0.2496 0.7690; 0.9730 0.1299 0.9679; 0.1966 0.4170 0.9678; 0.0035 0.5001 0.2348; 0.1644 0.7516 0.1672; 0.9973 0.6753 0.4676; 0.1721 0.9118 0.4678; 0.0035 0.5002 0.7007; 0.1645 0.7517 0.7684; 0.0269 0.6299 0.9678; 0.1583 0.9544 0.9679; 0.3307 0.0071 0.1750; 0.5084 0.2477 0.2335; 0.3276 0.1648 0.4678; 0.5140 0.4212 0.4679; 0.3307 0.0072 0.7607; 0.5083 0.2476 0.7022; 0.3590 0.2260 0.9680; 0.5548 0.3880 0.9677; 0.3406 0.4932 0.2228; 0.4917 0.7477 0.2334; 0.3177 0.6631 0.4678; 0.4860 0.9213 0.4678; 0.3405 0.4932 0.7127; 0.4917 0.7477 0.7022; 0.3019 0.6324 0.9677; 0.4452 0.8879 0.9679; 0.6595 0.9932 0.2229; 0.8356 0.2517 0.1673; 0.6823 0.1630 0.4678; 0.8279 0.4118 0.4678; 0.6594 0.9932 0.7129; 0.8356 0.2517 0.7684; 0.6981 0.1324 0.9679; 0.8417 0.4544 0.9678; 0.6693 0.5072 0.1750; 0.8333 0.7496 0.1667; 0.6724 0.6648 0.4678; 0.8288 0.9073 0.4679; 0.6693 0.5071 0.7606; 0.8333 0.7496 0.7689; 0.6410 0.7259 0.9677; 0.8034 0.9170 0.9678"}}, "run_times": ["one route's r²SCAN+rVV10 relaxations and elastic bands in our DFT code, with starts and steps from PET-MAD (96 atoms): 1,626 s on 8 vCPUs (Intel Xeon).", "a search for paths with PET-MAD, and its r²SCAN+rVV10 saddles in our DFT code, 2 runs (96 atoms): 3,680 to 5,377 s each on 16 vCPUs (Intel Xeon).", "r²SCAN+rVV10 single points in our DFT code, with a search for lower electronic states and Bader charges (96 atoms): 293 s on 8 vCPUs (Intel Xeon).", "the phases, bands and saddle relaxed again in r²SCAN, in our DFT code, with steps from PET-MAD (96 atoms): 322 s on 8 vCPUs (Intel Xeon).", "r²SCAN single points in our DFT code, with a search for lower electronic states (96 atoms): 71 s on 8 vCPUs (Intel Xeon).", "the phases, bands and saddle relaxed again in PBEsol, in our DFT code, with steps from PET-MAD (96 atoms): 620 s on 8 vCPUs (Intel Xeon).", "PBEsol single points in our DFT code, with a search for lower electronic states (96 atoms): 41 s on 8 vCPUs (Intel Xeon).", "the phases, bands and saddle relaxed again in LDA, in our DFT code, with steps from PET-MAD (96 atoms): 420 s on 8 vCPUs (Intel Xeon).", "LDA single points in our DFT code, with a search for lower electronic states (96 atoms): 36 s on 8 vCPUs (Intel Xeon).", "HSE06 single points in our DFT code, with a search for lower electronic states (96 atoms): 452 s on 16 vCPUs (AMD EPYC).", "r²SCAN+rVV10 single points in our DFT code, with a search for lower electronic states and Berry phases (96 atoms): 68 s on 16 vCPUs (AMD EPYC).", "r²SCAN single points in our DFT code, with a search for lower electronic states and Berry phases (96 atoms): 105 s on 8 vCPUs (Intel Xeon).", "PBEsol single points in our DFT code, with a search for lower electronic states and Berry phases (96 atoms): 81 s on 8 vCPUs (Intel Xeon).", "LDA single points in our DFT code, with a search for lower electronic states and Berry phases (96 atoms): 69 s on 8 vCPUs (Intel Xeon)."]}